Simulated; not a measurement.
{"formula": "ZrNbMo14", "space_group": "Cmmm", "property": "orbital make-up of the electronic states", "method": {"name": "r²SCAN, with Löwdin's projections of the states", "program": "our DFT code", "known_error": "In our tests on 61 crystals, our DFT code and VASP agreed within 0.05 eV on a centre and 1 point on a share nine times in ten, but another choice of orbitals often changes a share by 10 to 60% of itself, and typically moves a centre by 0.1 eV, or by 0.3 for an early metal's d and 0.7 for a metal's p."}, "notes": ["Our DFT code projects the states on free atoms' orbitals, made orthogonal by Löwdin's method, and our own script averages over energy, so counts and shares are approximate.", "A shell's centre is the mean energy of the middle 80% of its filled states, over all its element's atoms, and its marks are the means around their 10% and 90% points. Its count includes its share of the bonds, so a formally empty shell has one too.", "Energies are from the Fermi level, and states are counted down to −17 eV. A shell may have gaps between its marks, so its centre is a mean and needn't be a level. Weight in a distant band can pull a mark far out, and the centre too.", "Densities of states are of both spins, and are converged to about 5%, except beside narrow peaks and in dips. Those at the Fermi level are averaged over about 0.1 eV, so beside a steep edge they take in its tail.", "The rest of the states lies in shells that aren't named, such as most elements' outer s, or in no orbital, as between the atoms. Most metals' empty p shells aren't projected on, so their neighbours' counts and shares take in part of that weight."], "values": {"filled_shells": {"Zr 4d": {"electrons_per_atom": 3.1, "centre_eV": -2.28, "lower_mark_eV": -4.2, "upper_mark_eV": -0.7}, "Nb 4d": {"electrons_per_atom": 4.1, "centre_eV": -2.43, "lower_mark_eV": -4.2, "upper_mark_eV": -0.9}, "Mo 4d": {"electrons_per_atom": 5.2, "centre_eV": -2.71, "lower_mark_eV": -4.5, "upper_mark_eV": -1.0}}, "states_at_the_fermi_level_per_eV_per_atom": 0.51, "mean_states_per_eV_per_atom_in_ranges_from_the_fermi_level": {"−1.5 to 0 eV": 0.84, "−0.3 to 0 eV": 0.47, "0 to 0.3 eV": 0.6, "0 to 1.5 eV": 0.84}, "shares_at_the_fermi_level_percent": {"Mo 4d": 78, "Nb 4d": 4, "Zr 4d": 3, "the rest": 14}, "states_at_the_fermi_level_per_eV_per_atom_of_its_element": {"Zr 4d": 0.25, "Nb 4d": 0.34, "Mo 4d": 0.45}}, "structure": {"cell": {"a": 6.349, "b": 8.993, "c": 9.015}, "sites": [["Zr", "2a", 0, 0, 0], ["Nb", "2b", 0.5, 0, 0], ["Mo", "2c", 0.5, 0, 0.5], ["Mo", "2d", 0, 0, 0.5], ["Mo", "4e", 0.25, 0.25, 0], ["Mo", "4f", 0.25, 0.25, 0.5], ["Mo", "8n", 0, 0.2504, 0.2534], ["Mo", "8o", 0.2519, 0, 0.2589]], "relaxed_in": "r²SCAN", "starting_structure": "a calculated one from the Alexandria database"}, "ground_state": {"method": "r²SCAN", "program": "our DFT code", "energy_above_hull_meV_per_atom": 26, "magnetic_order": "none"}, "notes_on_the_results": {"notes": ["Within 1.5 eV of the Fermi level the density of states, per eV and atom and averaged over about 0.1 eV, is highest (1.56) at the lower end of that range. Within 1.5 eV of the Fermi level it is lowest (0.46) at −0.20 eV."]}, "run_times": {"this_property": ["Our DFT code, r²SCAN single point with density of states (16 atoms, 196 k-points, 1,352-point k-mesh for the density of states): 42 s on 16 vCPUs (AMD EPYC)."]}}